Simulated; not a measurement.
{"formula": "RbLuO2", "space_group": "R-3m", "property": "point defect", "of": {"defect": "interstitial Rb"}, "method": {"name": "DD-RSH-CAM supercell at one k-point, with the atoms held where r²SCAN left them after a search in PBEsol, and corrected for its size", "program": "VASP 6.6.1, with our DFT code for the band gap and the permittivities, and pydefect 0.10.1 for the correction"}, "notes": ["Charges from +1 to −1 were calculated, in a supercell of 48 atoms whose images lie 9.6 Å apart. There, at one mean-value k-point, away from Γ, VASP relaxed six defect structures with PBEsol, and then, with r²SCAN, the best at each charge that the defect held. A relaxation stops, often at its first step in the second functional, once it is predicted to gain under 4 meV more in the first or 8 meV in the second, and that gain is counted. One that runs out of steps may have up to 50 meV left. The size correction (after Kumagai and Oba) uses a static permittivity of 9.8 to 16.7 by axis.", "Only its likeliest places were calculated, so a lower one may have been missed.", "The remaining notes are on the crystal's structure and ground state.", "The gap in r²SCAN is typically 20 to 30% too narrow, by our tests."], "caution": "Some of these results are doubtful; see the notes after them.", "structure": {"cell": {"a": 3.4, "c": 19.464}, "sites": [["Rb", "3a", 0, 0, 0], ["Lu", "3b", 0, 0, 0.5], ["O", "6c", 0, 0, 0.2246]], "relaxed_in": "r²SCAN", "starting_structure": "a measured one from the Crystallography Open Database"}, "values": {"stable_charges": null, "transition_levels": null}, "ground_state": {"method": "r²SCAN", "program": "our DFT code", "energy_above_hull_meV_per_atom": 0, "magnetic_order": "none"}, "notes_on_the_results": {"notes": ["VASP then ran DD-RSH-CAM on two of the defect's structures and on the perfect cell, with the atoms held. Those are the states that were stable in r²SCAN or might become so, and the hybrid hasn't tested any other charge. The valence-band top is the perfect cell's highest level, moved by r²SCAN's step from its k-point to the true top, and the gap of 6.7 eV is DD-RSH-CAM's by our DFT code. DD-RSH-CAM's share of exact exchange falls from 100% at short range to 28% at long range, which is the inverse of the crystal's electronic permittivity, and is half way between at 0.3 Å.", "Its levels in DD-RSH-CAM aren't settled, since at a charge of 0 a carrier has a wide orbital, which in so small a cell gains up to 0.5 eV too much by exchange with itself.", "Counting from the valence-band top, the study from r²SCAN's energies, in HSE06's gap of 5.0 eV, has (+1/0) shallow, about 0.038 eV from the conduction-band bottom by a hydrogen-like model.", "These further numbers aren't settled. By DD-RSH-CAM's own states, at +1 and 0, (+1/0) lies 0.50 eV below the conduction-band bottom. The energy of so spread an electron depends on the cell. At its one k-point, the perfect crystal's lowest empty level lies 0.34 eV above the conduction-band bottom, and the electron gains up to 0.54 eV by exchange with itself.", "Another form of this crystal is 2 meV per atom lower, so this one may be unstable to a distortion that this supercell can't hold."], "on_the_method": {"known_error": "This sort of defect wasn't checked systematically, but donors' levels deeper than 0.1 eV were 0.4 eV from measured ones on average, and anion vacancies' 0.2 eV."}}, "run_times": {"this_property": ["Our DFT code, r²SCAN DFPT permittivity and Born charges with their ground state (4 atoms, 196 k-points, further k-points of its own for the field's response): 10 s on 4 vCPUs (AMD EPYC).", "Our DFT code, RPA@r²SCAN dielectric matrix at one q-point with its ground state (4 atoms, 16 k-points, 583 empty bands, 150 eV screening cutoff): 5 s on 4 vCPUs (Intel Xeon).", "Our DFT code, DD-RSH-CAM single point (4 atoms, 100 k-points): 15 s on 16 vCPUs (Intel Xeon).", "Our DFT code, DD-RSH-CAM's screened stand-in single point with band energies (4 atoms, 100 k-points, bands at 1 k-point): 11 s on 16 vCPUs (AMD EPYC).", "Our DFT code, r²SCAN single point (4 atoms, 196 k-points): 6 s on 4 vCPUs (Intel Xeon).", "Our DFT code, HSE06 single point with band energies (4 atoms, 100 k-points, bands at 1 k-point): 11 s on 16 vCPUs (Intel Xeon).", "Our DFT code, r²SCAN single point with band energies (4 atoms, 432 k-points, bands at 4 k-points): 5 s on 4 vCPUs (Intel Xeon).", "Our DFT code, r²SCAN DFPT Γ-point phonons, permittivity and Born charges with their ground state (4 atoms, 196 k-points, further k-points of its own for the field's response): 21 s on 4 vCPUs (AMD EPYC).", "pydefect, finite-size charge corrections, 7 runs: 2 to 3 s each on 4 vCPUs, summing to 15 s.", "Its runs, timed or not, include those on the perfect crystal, and the semilocal search for the defect's structures."]}}